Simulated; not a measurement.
{"formula": "U2Co3Si", "space_group": "P6_3/mmc", "property": "Bader charges", "method": {"name": "r²SCAN, with Bader's analysis of the density", "program": "our DFT code", "known_error": "In our tests on over 100 crystals, our DFT code's and VASP's mean charges of an element differed by 0.01 e in the median, and by about 0.3 e at most, in perchlorates, where our DFT code's match a calculation with all the electrons."}, "notes": ["A Bader charge is not an oxidation state: in a salt it's usually smaller, and in an alloy it also counts how the atoms share the space.", "Our own script averages the atoms' charges, and gives any maximum of the density on a bond between two like atoms of a non-metal or metalloid to those atoms.", "Electrons between the atoms, as in an electride, count as an atom's unless the density has a maximum there.", "The values leave out spin–orbit coupling.", "The remaining notes are on the crystal's structure and ground state.", "A partly filled 5f shell has several states in r²SCAN, and a calculation can end in one that is up to 0.1 eV per atom above the lowest, with another gap and another ranking of the magnetic orders. In our tests, r²SCAN's volumes for metals with moments on uranium ran from 4% too small to 7% too large.", "DFT can miss strong correlation in the 5f bands of uranium, so the real states at the Fermi level may be quite different.", "r²SCAN can give a metal moments that are too large, or that the real one lacks, and can choose the wrong order."], "caution": "The crystal's structure or ground state is in some doubt; see the notes after the results.", "structure": {"cell": {"a": 5.134, "c": 7.396}, "sites": [["U", "4f", "1/3", "2/3", 0.0737], ["Co", "6h", 0.8323, 0.6646, 0.25], ["Si", "2a", 0, 0, 0]], "relaxed_in": "r²SCAN", "starting_structure": "a calculated one from the Materials Project"}, "values": {"mean_charges_e": {"U": 0.91, "Co": -0.54, "Si": -0.18}, "mean_basin_volumes_Å3": {"U": 17.8, "Co": 12.0, "Si": 12.7}}, "ground_state": {"method": "r²SCAN", "program": "our DFT code", "energy_above_hull_meV_per_atom": 0, "magnetic_order": "antiferromagnetic"}, "notes_on_the_results": {"notes": ["The remaining notes are on the crystal's structure and ground state.", "The ground state's moments on uranium are the spins alone, without the orbital moments that spin–orbit coupling brings. The real moments on uranium, and their order, may be quite different, and in many such metals they vanish.", "Against the structure on which the magnetic orders were first compared, the lowest one's relaxation strains the crystal by up to 1.0% and shifts atoms by up to 0.07 Å."]}, "run_times": {"this_property": ["Our DFT code, r²SCAN single point with Bader charges (12 atoms, 700 k-points, spin-polarised): 1.7 min on 16 vCPUs (AMD EPYC)."]}}